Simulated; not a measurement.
{"material": "monolayer WSe₂ on Mg(10-10)", "family": "contacts to monolayer semiconductors", "design": {"channel": "WSe2", "contact": "Mg", "face": "(10-10)"}, "system": "monolayer WSe₂ on Mg(10-10)", "channel": "WSe₂", "contact": "Mg", "contact_structure": "hcp", "contact_face": "(10-10)", "method": "One unstrained sheet on a slab of the contact, relaxed in r²SCAN+rVV10 by our DFT code, with 0.1 eV of Gaussian smearing, from a structure that the learned potential PET-MAD had chosen and relaxed. The Fermi level and the electrostatic potential are from r²SCAN+rVV10 single points in our DFT code. The work of separation is from r²SCAN+rVV10 single points on the whole and its two parts, in our DFT code. The free sheet's HSE06 band edges, from our DFT code, with corrections for spin–orbit coupling and the k-mesh from r²SCAN+rVV10 in VASP 6.6.1 (our patched build), are placed by the electrostatic potential at the sheet's innermost atoms. The values are the cells' weighted mean. The sheet can shift the work function even of this contact's underside, so that is taken from a single point on each bare slab, with the contact's atoms left in place, in r²SCAN+rVV10 in our DFT code. The change in the vacuum level is counted from that bare underside too, so it includes any change that the sheet makes by moving the contact's top atoms.", "check_against_measurements": {"summary": "Against published spectra of 18 monolayers on clean conductors (such as those of Bruix et al.), hole barriers were 0.20 eV off (root mean square, and 0.64 at worst), and the change from one channel to another 0.13 eV off, while three monolayer transistors' electron barriers (Xing et al. and Liu et al.) were 0.16 to 0.63 eV under the calculated ones. The change from one contact to another is much less sure: in those spectra it was 0.23 eV off, no better than predicting no change (0.20), and in devices, mostly of thicker flakes that were calculated as one sheet, it was 0.34 eV off against 0.42, a gain that rests on one laboratory's series, with only 5 of 14 large calculated changes measured at half their size or more. One more measured contact gave no result, as its relaxation didn't settle. A later comparison, with one spectrum each of MoSSe, WSSe, PtTe₂, phosphorene, arsenene and PbI₂ (such as that of Sakano et al.), was worse: their hole barriers were 0.38 eV off (0.73 for phosphorene), and a change of channel 0.41 eV, against 0.73 for predicting none. Beyond those, only the dichalcogenides of Mo and W, PtSe₂, InSe and GaSe were compared. The other properties, the metallic compounds and most of the other contacts weren't.", "properties": {"electron barrier": {"bar": "missed, with an error of 0.23 eV in a change of contact in spectra, against 0.20 for predicting no change, though it met the bar in devices and, over all the spectra, for a change of channel", "least_change_taken_as_resolved": "0.45 eV"}, "hole barrier": {"bar": "missed, with an error of 0.23 eV in a change of contact in spectra, against 0.20 for predicting no change, though it met the bar in devices and, over all the spectra, for a change of channel", "least_change_taken_as_resolved": "0.45 eV"}}, "failed": {"a barrier's change between two contacts, against spectra": "an error in a change of 0.23 eV, against a bar of 0.40 and 0.20 for predicting no change, though it beat that against devices"}}, "limits": "This is an ideal, clean and static contact to an undoped sheet, unlike a metal that is evaporated straight onto one. The free sheet's edges are moved rigidly, which leaves out the contact's screening of the gap and the mixing of their states. Barriers read from transistors can be far lower. Only pure Fe, Co and Ni have spin, and no charge density wave is looked for, though a contact's free top layer can relax into one. A thin slab's work function and the change in its vacuum level swing with its thickness, and the sheet can settle differently on each slab. Here the two slabs' changes are 0.00 eV apart (0.1% of the work function).", "caution": "Some of these results are doubtful; see the notes after them.", "definitions": "The electron barrier is the sheet's conduction edge less the Fermi level, and the hole barrier the Fermi level less its valence edge. The spacing is between the two facing planes of atoms. The work of separation parts the two without letting either relax.", "free_sheet": {"structure": "2H", "lattice_A": [3.299, 3.299], "ionisation_energy_eV": 5.229, "electron_affinity_eV": 3.48}, "values": {"electron_barrier_eV": 0.513, "hole_barrier_eV": 1.236, "work_function_of_slab_underside_eV": 3.652, "vacuum_level_change_on_adding_sheet_eV": 0.379, "rigid_work_of_separation_J_per_m2": 0.439, "spacing_between_outer_planes_A": 2.741}, "cells": [{"contact_thickness": "8 planes", "contact_strains": [0.0277, -0.0182], "area_A2": 197.9, "weight": 0.5, "values": {"electron_barrier_eV": 0.533, "hole_barrier_eV": 1.217, "work_function_of_slab_underside_eV": 3.669, "vacuum_level_change_on_adding_sheet_eV": 0.381, "rigid_work_of_separation_J_per_m2": 0.421, "spacing_between_outer_planes_A": 2.768}, "largest_force_eV_per_A": 0.004, "structure_from_learned_potential": {"cell_A": [[-3.299, 11.427, 0.0], [-14.844, -8.57, 0.0], [0.0, 0.0, 28.937]], "symbols": ["W", "Se", "Se", "W", "Se", "Se", "W", "Se", "Se", "W", "Se", "Se", "W", "Se", "Se", "W", "Se", "Se", "W", "Se", "Se", "W", "Se", "Se", "W", "Se", "Se", "W", "Se", "Se", "W", "Se", "Se", "W", "Se", "Se", "W", "Se", "Se", "W", "Se", "Se", "W", "Se", "Se", "W", "Se", "Se", "W", "Se", "Se", "W", "Se", "Se", "W", "Se", "Se", "W", "Se", "Se", "W", "Se", "Se", "Mg", "Mg", "Mg", "Mg", "Mg", "Mg", "Mg", "Mg", "Mg", "Mg", "Mg", "Mg", "Mg", "Mg", "Mg", "Mg", "Mg", "Mg", "Mg", "Mg", "Mg", "Mg", "Mg", "Mg", "Mg", "Mg", "Mg", "Mg", "Mg", "Mg", "Mg", "Mg", "Mg", "Mg", "Mg", "Mg", "Mg", "Mg", "Mg", "Mg", "Mg", "Mg", "Mg", "Mg", "Mg", "Mg", "Mg", "Mg", "Mg", "Mg", "Mg", "Mg", "Mg", "Mg", "Mg", "Mg", "Mg", "Mg", "Mg", "Mg", "Mg", "Mg", "Mg", "Mg", "Mg", "Mg", "Mg", "Mg", "Mg", "Mg", "Mg", "Mg", "Mg", "Mg", "Mg", "Mg", "Mg", "Mg", "Mg", "Mg", "Mg", "Mg", "Mg", "Mg", "Mg", "Mg", "Mg", "Mg", "Mg", "Mg", "Mg", "Mg", "Mg", "Mg", "Mg", "Mg"], "positions_A": [[-26.037, -5.05, 20.246], [-26.047, -3.148, 21.917], [-26.039, -3.153, 18.583], [-27.702, -2.21, 20.244], [-27.702, -0.303, 21.912], [-27.719, -0.301, 18.597], [-29.362, 0.662, 20.252], [-29.337, 2.562, 21.928], [-29.353, 2.557, 18.581], [-22.755, -5.053, 20.232], [-22.75, -3.149, 21.907], [-22.752, -3.129, 18.587], [-24.404, -2.185, 20.243], [-24.399, -0.289, 21.919], [-24.4, -0.292, 18.577], [-26.047, 0.647, 20.245], [-26.053, 2.56, 21.905], [-26.06, 2.553, 18.589], [-27.71, 3.515, 20.236], [-27.69, 5.419, 21.911], [-27.7, 5.427, 18.574], [-21.094, -2.193, 20.245], [-21.106, -0.282, 21.909], [-21.097, -0.277, 18.597], [-22.765, 0.673, 20.236], [-22.753, 2.571, 21.911], [-22.753, 2.57, 18.567], [-24.397, 3.514, 20.239], [-24.408, 5.419, 21.907], [-24.399, 5.421, 18.578], [-17.819, -2.185, 20.256], [-17.807, -0.289, 21.937], [-17.798, -0.291, 18.587], [-19.436, 0.665, 20.253], [-19.459, 2.577, 21.912], [-19.437, 2.57, 18.596], [-21.114, 3.526, 20.232], [-21.112, 5.423, 21.911], [-21.106, 5.438, 18.585], [-22.759, 6.384, 20.243], [-22.76, 8.278, 21.925], [-22.747, 8.288, 18.583], [-16.168, 0.665, 20.258], [-16.152, 2.566, 21.932], [-16.158, 2.557, 18.589], [-17.79, 3.524, 20.257], [-17.808, 5.426, 21.928], [-17.795, 5.422, 18.595], [-19.456, 6.375, 20.247], [-19.462, 8.277, 21.925], [-19.455, 8.292, 18.617], [-12.838, 0.654, 20.258], [-12.849, 2.568, 21.918], [-12.844, 2.557, 18.606], [-14.515, 3.512, 20.248], [-14.504, 5.416, 21.92], [-14.524, 5.415, 18.592], [-16.159, 6.38, 20.259], [-16.151, 8.276, 21.937], [-16.159, 8.275, 18.594], [-17.796, 9.226, 20.264], [-17.803, 11.138, 21.928], [-17.801, 11.136, 18.626], [-12.608, -6.178, 16.002], [-10.388, -3.774, 15.943], [-14.318, -0.459, 15.901], [-8.236, -1.379, 15.953], [-12.16, 1.952, 15.932], [-6.028, 0.968, 16.0], [-9.926, 4.292, 15.989], [-0.052, -0.02, 15.985], [-3.777, 3.294, 15.95], [-7.707, 6.623, 15.954], [-1.61, 5.689, 15.901], [-5.554, 9.008, 15.947], [-15.631, -5.728, 15.109], [-13.432, -3.325, 15.161], [-17.354, -0.016, 15.166], [-11.269, -0.922, 15.168], [-15.164, 2.385, 15.123], [-9.082, 1.454, 15.122], [-12.922, 4.785, 15.09], [-3.036, 0.447, 15.088], [-6.858, 3.801, 15.11], [-10.71, 7.157, 15.107], [-4.667, 6.163, 15.16], [-5.241, -1.912, 15.111], [-13.745, -7.38, 13.247], [-11.546, -4.999, 13.247], [-15.394, -1.666, 13.247], [-9.346, -2.619, 13.247], [-13.195, 0.714, 13.247], [-7.147, -0.238, 13.247], [-10.996, 3.095, 13.247], [-4.398, 10.237, 13.247], [-4.948, 2.143, 13.247], [-8.797, 5.476, 13.247], [-2.749, 4.523, 13.247], [-6.598, 7.856, 13.247], [-1.924, 1.666, 12.41], [-14.57, -4.523, 12.41], [-3.574, 7.38, 12.41], [-12.37, -2.143, 12.41], [-16.219, 1.19, 12.41], [-10.171, 0.238, 12.41], [-14.02, 3.571, 12.41], [-4.124, -0.714, 12.41], [-7.972, 2.619, 12.41], [-11.821, 5.952, 12.41], [-5.773, 4.999, 12.41], [-6.323, -3.095, 12.41], [-14.844, -8.57, 10.49], [-12.645, -6.19, 10.49], [-16.494, -2.857, 10.49], [-10.446, -3.809, 10.49], [-14.295, -0.476, 10.49], [-8.247, -1.428, 10.49], [-12.096, 1.904, 10.49], [-5.498, 9.047, 10.49], [-6.048, 0.952, 10.49], [-9.896, 4.285, 10.49], [-3.849, 3.333, 10.49], [-7.697, 6.666, 10.49], [-3.024, 0.476, 9.693], [-15.669, -5.714, 9.693], [-4.673, 6.19, 9.693], [-13.47, -3.333, 9.693], [-17.318, 0.0, 9.693], [-11.271, -0.952, 9.693], [-15.119, 2.381, 9.693], [-5.223, -1.904, 9.693], [-9.072, 1.428, 9.693], [-12.92, 4.761, 9.693], [-6.872, 3.809, 9.693], [-10.721, 7.142, 9.693], [-4.398, 10.237, 7.734], [-13.745, -7.38, 7.734], [-2.749, 4.523, 7.734], [-11.546, -4.999, 7.734], [-15.394, -1.666, 7.734], [-9.346, -2.619, 7.734], [-13.195, 0.714, 7.734], [-6.598, 7.856, 7.734], [-7.147, -0.238, 7.734], [-10.996, 3.095, 7.734], [-4.948, 2.143, 7.734], [-8.797, 5.476, 7.734], [-4.124, -0.714, 7.0], [-1.924, 1.666, 7.0], [-5.773, 4.999, 7.0], [-14.57, -4.523, 7.0], [-3.574, 7.38, 7.0], [-12.37, -2.143, 7.0], [-16.219, 1.19, 7.0], [-6.323, -3.095, 7.0], [-10.171, 0.238, 7.0], [-14.02, 3.571, 7.0], [-7.972, 2.619, 7.0], [-11.821, 5.952, 7.0]]}, "structure_after_dft": {"cell_A": [[-3.299, 11.427, 0.0], [-14.844, -8.57, 0.0], [0.0, 0.0, 28.937]], "symbols": ["W", "Se", "Se", "W", "Se", "Se", "W", "Se", "Se", "W", "Se", "Se", "W", "Se", "Se", "W", "Se", "Se", "W", "Se", "Se", "W", "Se", "Se", "W", "Se", "Se", "W", "Se", "Se", "W", "Se", "Se", "W", "Se", "Se", "W", "Se", "Se", "W", "Se", "Se", "W", "Se", "Se", "W", "Se", "Se", "W", "Se", "Se", "W", "Se", "Se", "W", "Se", "Se", "W", "Se", "Se", "W", "Se", "Se", "Mg", "Mg", "Mg", "Mg", "Mg", "Mg", "Mg", "Mg", "Mg", "Mg", "Mg", "Mg", "Mg", "Mg", "Mg", "Mg", "Mg", "Mg", "Mg", "Mg", "Mg", "Mg", "Mg", "Mg", "Mg", "Mg", "Mg", "Mg", "Mg", "Mg", "Mg", "Mg", "Mg", "Mg", "Mg", "Mg", "Mg", "Mg", "Mg", "Mg", "Mg", "Mg", "Mg", "Mg", "Mg", "Mg", "Mg", "Mg", "Mg", "Mg", "Mg", "Mg", "Mg", "Mg", "Mg", "Mg", "Mg", "Mg", "Mg", "Mg", "Mg", "Mg", "Mg", "Mg", "Mg", "Mg", "Mg", "Mg", "Mg", "Mg", "Mg", "Mg", "Mg", "Mg", "Mg", "Mg", "Mg", "Mg", "Mg", "Mg", "Mg", "Mg", "Mg", "Mg", "Mg", "Mg", "Mg", "Mg", "Mg", "Mg", "Mg", "Mg", "Mg", "Mg", "Mg", "Mg"], "positions_A": [[-26.038, -5.049, 20.379], [-26.041, -3.146, 22.044], [-26.038, -3.155, 18.69], [-27.696, -2.211, 20.377], [-27.694, -0.3, 22.036], [-27.718, -0.305, 18.702], [-29.356, 0.661, 20.386], [-29.335, 2.565, 22.054], [-29.352, 2.559, 18.698], [-22.748, -5.05, 20.363], [-22.746, -3.143, 22.029], [-22.748, -3.127, 18.69], [-24.4, -2.186, 20.372], [-24.395, -0.284, 22.038], [-24.397, -0.292, 18.684], [-26.045, 0.65, 20.37], [-26.046, 2.561, 22.027], [-26.06, 2.553, 18.69], [-27.704, 3.516, 20.37], [-27.687, 5.423, 22.037], [-27.701, 5.428, 18.687], [-21.09, -2.187, 20.372], [-21.101, -0.277, 22.03], [-21.088, -0.271, 18.697], [-22.756, 0.675, 20.364], [-22.751, 2.576, 22.029], [-22.752, 2.574, 18.678], [-24.398, 3.519, 20.361], [-24.404, 5.422, 22.029], [-24.4, 5.425, 18.681], [-17.813, -2.18, 20.385], [-17.805, -0.281, 22.058], [-17.792, -0.282, 18.702], [-19.434, 0.675, 20.38], [-19.456, 2.582, 22.037], [-19.43, 2.579, 18.696], [-21.105, 3.528, 20.36], [-21.11, 5.428, 22.03], [-21.106, 5.443, 18.69], [-22.758, 6.389, 20.368], [-22.758, 8.284, 22.046], [-22.744, 8.296, 18.691], [-16.158, 0.669, 20.39], [-16.15, 2.573, 22.057], [-16.151, 2.566, 18.705], [-17.791, 3.532, 20.387], [-17.806, 5.431, 22.054], [-17.791, 5.43, 18.701], [-19.45, 6.377, 20.376], [-19.458, 8.281, 22.044], [-19.454, 8.294, 18.718], [-12.838, 0.658, 20.39], [-12.844, 2.569, 22.046], [-12.841, 2.557, 18.707], [-14.504, 3.513, 20.384], [-14.5, 5.419, 22.047], [-14.52, 5.416, 18.703], [-16.155, 6.383, 20.391], [-16.149, 8.281, 22.063], [-16.155, 8.279, 18.706], [-17.792, 9.229, 20.392], [-17.798, 11.14, 22.05], [-17.797, 11.138, 18.726], [-12.619, -6.182, 15.961], [-10.4, -3.761, 15.932], [-14.319, -0.457, 15.917], [-8.228, -1.367, 15.916], [-12.157, 1.958, 15.934], [-6.017, 0.964, 15.92], [-9.931, 4.299, 15.933], [-0.048, -0.027, 15.952], [-3.776, 3.279, 15.929], [-7.718, 6.621, 15.915], [-1.607, 5.678, 15.916], [-5.55, 8.994, 15.922], [-15.631, -5.734, 15.069], [-13.427, -3.318, 15.117], [-17.356, -0.028, 15.124], [-11.261, -0.904, 15.122], [-15.164, 2.387, 15.085], [-9.075, 1.463, 15.08], [-12.929, 4.793, 15.062], [-3.026, 0.441, 15.051], [-6.863, 3.794, 15.073], [-10.716, 7.166, 15.079], [-4.674, 6.142, 15.118], [-5.234, -1.915, 15.076], [-13.745, -7.38, 13.174], [-11.546, -4.999, 13.174], [-15.394, -1.666, 13.174], [-9.346, -2.619, 13.174], [-13.195, 0.714, 13.174], [-7.147, -0.238, 13.174], [-10.996, 3.095, 13.174], [-4.398, 10.237, 13.174], [-4.948, 2.143, 13.174], [-8.797, 5.476, 13.174], [-2.749, 4.523, 13.174], [-6.598, 7.856, 13.174], [-1.924, 1.666, 12.353], [-14.57, -4.523, 12.353], [-3.574, 7.38, 12.353], [-12.37, -2.143, 12.353], [-16.219, 1.19, 12.353], [-10.171, 0.238, 12.353], [-14.02, 3.571, 12.353], [-4.124, -0.714, 12.353], [-7.972, 2.619, 12.353], [-11.821, 5.952, 12.353], [-5.773, 4.999, 12.353], [-6.323, -3.095, 12.353], [-14.844, -8.57, 10.391], [-12.645, -6.19, 10.391], [-16.494, -2.857, 10.391], [-10.446, -3.809, 10.391], [-14.295, -0.476, 10.391], [-8.247, -1.428, 10.391], [-12.096, 1.904, 10.391], [-5.498, 9.047, 10.391], [-6.048, 0.952, 10.391], [-9.896, 4.285, 10.391], [-3.849, 3.333, 10.391], [-7.697, 6.666, 10.391], [-3.024, 0.476, 9.616], [-15.669, -5.714, 9.616], [-4.673, 6.19, 9.616], [-13.47, -3.333, 9.616], [-17.318, 0.0, 9.616], [-11.271, -0.952, 9.616], [-15.119, 2.381, 9.616], [-5.223, -1.904, 9.616], [-9.072, 1.428, 9.616], [-12.92, 4.761, 9.616], [-6.872, 3.809, 9.616], [-10.721, 7.142, 9.616], [-4.398, 10.237, 7.63], [-13.745, -7.38, 7.63], [-2.749, 4.523, 7.63], [-11.546, -4.999, 7.63], [-15.394, -1.666, 7.63], [-9.346, -2.619, 7.63], [-13.195, 0.714, 7.63], [-6.598, 7.856, 7.63], [-7.147, -0.238, 7.63], [-10.996, 3.095, 7.63], [-4.948, 2.143, 7.63], [-8.797, 5.476, 7.63], [-4.124, -0.714, 6.899], [-1.924, 1.666, 6.899], [-5.773, 4.999, 6.899], [-14.57, -4.523, 6.899], [-3.574, 7.38, 6.899], [-12.37, -2.143, 6.899], [-16.219, 1.19, 6.899], [-6.323, -3.095, 6.899], [-10.171, 0.238, 6.899], [-14.02, 3.571, 6.899], [-7.972, 2.619, 6.899], [-11.821, 5.952, 6.899]]}}, {"contact_thickness": "10 planes", "contact_strains": [0.0277, -0.0182], "area_A2": 197.9, "weight": 0.5, "values": {"electron_barrier_eV": 0.494, "hole_barrier_eV": 1.255, "work_function_of_slab_underside_eV": 3.635, "vacuum_level_change_on_adding_sheet_eV": 0.377, "rigid_work_of_separation_J_per_m2": 0.457, "spacing_between_outer_planes_A": 2.713}, "largest_force_eV_per_A": 0.02, "structure_from_learned_potential": {"cell_A": [[-3.299, 11.427, 0.0], [-14.844, -8.57, 0.0], [0.0, 0.0, 31.678]], "symbols": ["W", "Se", "Se", "W", "Se", "Se", "W", "Se", "Se", "W", "Se", "Se", "W", "Se", "Se", "W", "Se", "Se", "W", "Se", "Se", "W", "Se", "Se", "W", "Se", "Se", "W", "Se", "Se", "W", "Se", "Se", "W", "Se", "Se", "W", "Se", "Se", "W", "Se", "Se", "W", "Se", "Se", "W", "Se", "Se", "W", "Se", "Se", "W", "Se", "Se", "W", "Se", "Se", "W", "Se", "Se", "W", "Se", "Se", "Mg", "Mg", "Mg", "Mg", "Mg", "Mg", "Mg", "Mg", "Mg", "Mg", "Mg", "Mg", "Mg", "Mg", "Mg", "Mg", "Mg", "Mg", "Mg", "Mg", "Mg", "Mg", "Mg", "Mg", "Mg", "Mg", "Mg", "Mg", "Mg", "Mg", "Mg", "Mg", "Mg", "Mg", "Mg", "Mg", "Mg", "Mg", "Mg", "Mg", "Mg", "Mg", "Mg", "Mg", "Mg", "Mg", "Mg", "Mg", "Mg", "Mg", "Mg", "Mg", "Mg", "Mg", "Mg", "Mg", "Mg", "Mg", "Mg", "Mg", "Mg", "Mg", "Mg", "Mg", "Mg", "Mg", "Mg", "Mg", "Mg", "Mg", "Mg", "Mg", "Mg", "Mg", "Mg", "Mg", "Mg", "Mg", "Mg", "Mg", "Mg", "Mg", "Mg", "Mg", "Mg", "Mg", "Mg", "Mg", "Mg", "Mg", "Mg", "Mg", "Mg", "Mg", "Mg", "Mg", "Mg", "Mg", "Mg", "Mg", "Mg", "Mg", "Mg", "Mg", "Mg", "Mg", "Mg", "Mg", "Mg", "Mg", "Mg", "Mg", "Mg", "Mg", "Mg", "Mg", "Mg", "Mg", "Mg", "Mg"], "positions_A": [[-19.491, -0.814, 22.984], [-19.49, 1.092, 24.654], [-19.507, 1.095, 21.34], [-21.151, 2.057, 22.993], [-21.126, 3.958, 24.669], [-21.14, 3.952, 21.323], [-22.77, 4.907, 22.999], [-22.781, 6.821, 24.658], [-22.775, 6.81, 21.346], [-16.192, -0.79, 22.983], [-16.186, 1.106, 24.659], [-16.189, 1.103, 21.317], [-17.835, 2.043, 22.987], [-17.841, 3.955, 24.647], [-17.848, 3.948, 21.332], [-19.499, 4.911, 22.978], [-19.478, 6.815, 24.652], [-19.488, 6.822, 21.316], [-21.124, 7.773, 22.987], [-21.134, 9.675, 24.658], [-21.126, 9.67, 21.324], [-14.552, 2.068, 22.975], [-14.54, 3.966, 24.65], [-14.542, 3.965, 21.307], [-16.186, 4.909, 22.979], [-16.195, 6.815, 24.648], [-16.187, 6.815, 21.319], [-17.841, 7.769, 22.973], [-17.837, 9.674, 24.648], [-17.839, 9.693, 21.326], [-11.226, 2.06, 22.992], [-11.247, 3.972, 24.652], [-11.227, 3.964, 21.334], [-12.901, 4.921, 22.971], [-12.899, 6.818, 24.65], [-12.894, 6.834, 21.324], [-14.547, 7.779, 22.982], [-14.548, 9.674, 24.665], [-14.535, 9.683, 21.323], [-16.181, 10.63, 22.985], [-16.193, 12.54, 24.648], [-16.185, 12.544, 21.335], [-9.58, 4.92, 22.995], [-9.598, 6.821, 24.667], [-9.585, 6.819, 21.334], [-11.244, 7.772, 22.986], [-11.25, 9.673, 24.664], [-11.243, 9.689, 21.357], [-12.905, 10.638, 22.996], [-12.894, 12.535, 24.675], [-12.886, 12.532, 21.327], [-6.304, 4.909, 22.987], [-6.293, 6.811, 24.66], [-6.312, 6.811, 21.332], [-7.948, 7.775, 22.999], [-7.94, 9.672, 24.678], [-7.946, 9.672, 21.334], [-9.584, 10.622, 23.004], [-9.592, 12.534, 24.667], [-9.589, 12.532, 21.366], [-11.256, 13.489, 22.997], [-11.239, 15.39, 24.67], [-11.245, 15.381, 21.327], [-12.629, -6.172, 18.742], [-10.384, -3.842, 18.695], [-14.305, -0.516, 18.703], [-8.216, -1.453, 18.642], [-12.15, 1.872, 18.696], [-6.075, 0.965, 18.642], [-9.942, 4.265, 18.734], [0.01, 0.048, 18.693], [-3.912, 3.375, 18.678], [-7.656, 6.672, 18.738], [-1.678, 5.718, 18.734], [-5.442, 9.077, 18.681], [-15.681, -5.692, 17.85], [-13.459, -3.339, 17.836], [-17.307, 0.014, 17.838], [-11.269, -0.974, 17.884], [-15.135, 2.375, 17.84], [-9.107, 1.415, 17.89], [-12.931, 4.738, 17.817], [-3.026, 0.502, 17.896], [-6.913, 3.812, 17.849], [-10.687, 7.126, 17.842], [-4.672, 6.21, 17.819], [-5.19, -1.902, 17.892], [-13.745, -7.38, 15.993], [-11.546, -4.999, 15.993], [-15.394, -1.666, 15.993], [-9.346, -2.619, 15.993], [-13.195, 0.714, 15.993], [-7.147, -0.238, 15.993], [-10.996, 3.095, 15.993], [-4.398, 10.237, 15.993], [-4.948, 2.143, 15.993], [-8.797, 5.476, 15.993], [-2.749, 4.523, 15.993], [-6.598, 7.856, 15.993], [-1.924, 1.666, 15.132], [-14.57, -4.523, 15.132], [-3.574, 7.38, 15.132], [-12.37, -2.143, 15.132], [-16.219, 1.19, 15.132], [-10.171, 0.238, 15.132], [-14.02, 3.571, 15.132], [-4.124, -0.714, 15.132], [-7.972, 2.619, 15.132], [-11.821, 5.952, 15.132], [-5.773, 4.999, 15.132], [-6.323, -3.095, 15.132], [-14.844, -8.57, 13.238], [-12.645, -6.19, 13.238], [-16.494, -2.857, 13.238], [-10.446, -3.809, 13.238], [-14.295, -0.476, 13.238], [-8.247, -1.428, 13.238], [-12.096, 1.904, 13.238], [-5.498, 9.047, 13.238], [-6.048, 0.952, 13.238], [-9.896, 4.285, 13.238], [-3.849, 3.333, 13.238], [-7.697, 6.666, 13.238], [-3.024, 0.476, 12.413], [-15.669, -5.714, 12.413], [-4.673, 6.19, 12.413], [-13.47, -3.333, 12.413], [-17.318, 0.0, 12.413], [-11.271, -0.952, 12.413], [-15.119, 2.381, 12.413], [-5.223, -1.904, 12.413], [-9.072, 1.428, 12.413], [-12.92, 4.761, 12.413], [-6.872, 3.809, 12.413], [-10.721, 7.142, 12.413], [-4.398, 10.237, 10.493], [-13.745, -7.38, 10.493], [-2.749, 4.523, 10.493], [-11.546, -4.999, 10.493], [-15.394, -1.666, 10.493], [-9.346, -2.619, 10.493], [-13.195, 0.714, 10.493], [-6.598, 7.856, 10.493], [-7.147, -0.238, 10.493], [-10.996, 3.095, 10.493], [-4.948, 2.143, 10.493], [-8.797, 5.476, 10.493], [-4.124, -0.714, 9.694], [-1.924, 1.666, 9.694], [-5.773, 4.999, 9.694], [-14.57, -4.523, 9.694], [-3.574, 7.38, 9.694], [-12.37, -2.143, 9.694], [-16.219, 1.19, 9.694], [-6.323, -3.095, 9.694], [-10.171, 0.238, 9.694], [-14.02, 3.571, 9.694], [-7.972, 2.619, 9.694], [-11.821, 5.952, 9.694], [-5.498, 9.047, 7.739], [-14.844, -8.57, 7.739], [-3.849, 3.333, 7.739], [-12.645, -6.19, 7.739], [-16.494, -2.857, 7.739], [-10.446, -3.809, 7.739], [-14.295, -0.476, 7.739], [-7.697, 6.666, 7.739], [-8.247, -1.428, 7.739], [-12.096, 1.904, 7.739], [-6.048, 0.952, 7.739], [-9.896, 4.285, 7.739], [-5.223, -1.904, 7.0], [-3.024, 0.476, 7.0], [-6.872, 3.809, 7.0], [-15.669, -5.714, 7.0], [-4.673, 6.19, 7.0], [-13.47, -3.333, 7.0], [-17.318, 0.0, 7.0], [-7.422, -4.285, 7.0], [-11.271, -0.952, 7.0], [-15.119, 2.381, 7.0], [-9.072, 1.428, 7.0], [-12.92, 4.761, 7.0]]}, "structure_after_dft": {"cell_A": [[-3.299, 11.427, 0.0], [-14.844, -8.57, 0.0], [0.0, 0.0, 31.678]], "symbols": ["W", "Se", "Se", "W", "Se", "Se", "W", "Se", "Se", "W", "Se", "Se", "W", "Se", "Se", "W", "Se", "Se", "W", "Se", "Se", "W", "Se", "Se", "W", "Se", "Se", "W", "Se", "Se", "W", "Se", "Se", "W", "Se", "Se", "W", "Se", "Se", "W", "Se", "Se", "W", "Se", "Se", "W", "Se", "Se", "W", "Se", "Se", "W", "Se", "Se", "W", "Se", "Se", "W", "Se", "Se", "W", "Se", "Se", "Mg", "Mg", "Mg", "Mg", "Mg", "Mg", "Mg", "Mg", "Mg", "Mg", "Mg", "Mg", "Mg", "Mg", "Mg", "Mg", "Mg", "Mg", "Mg", "Mg", "Mg", "Mg", "Mg", "Mg", "Mg", "Mg", "Mg", "Mg", "Mg", "Mg", "Mg", "Mg", "Mg", "Mg", "Mg", "Mg", "Mg", "Mg", "Mg", "Mg", "Mg", "Mg", "Mg", "Mg", "Mg", "Mg", "Mg", "Mg", "Mg", "Mg", "Mg", "Mg", "Mg", "Mg", "Mg", "Mg", "Mg", "Mg", "Mg", "Mg", "Mg", "Mg", "Mg", "Mg", "Mg", "Mg", "Mg", "Mg", "Mg", "Mg", "Mg", "Mg", "Mg", "Mg", "Mg", "Mg", "Mg", "Mg", "Mg", "Mg", "Mg", "Mg", "Mg", "Mg", "Mg", "Mg", "Mg", "Mg", "Mg", "Mg", "Mg", "Mg", "Mg", "Mg", "Mg", "Mg", "Mg", "Mg", "Mg", "Mg", "Mg", "Mg", "Mg", "Mg", "Mg", "Mg", "Mg", "Mg", "Mg", "Mg", "Mg", "Mg", "Mg", "Mg", "Mg", "Mg", "Mg", "Mg", "Mg", "Mg"], "positions_A": [[-19.481, -0.813, 23.074], [-19.48, 1.098, 24.733], [-19.505, 1.094, 21.401], [-21.144, 2.06, 23.084], [-21.12, 3.964, 24.752], [-21.139, 3.958, 21.393], [-22.766, 4.914, 23.089], [-22.773, 6.825, 24.745], [-22.769, 6.812, 21.404], [-16.187, -0.787, 23.068], [-16.18, 1.113, 24.736], [-16.183, 1.105, 21.377], [-17.829, 2.047, 23.067], [-17.832, 3.959, 24.724], [-17.846, 3.951, 21.386], [-19.49, 4.914, 23.068], [-19.472, 6.822, 24.733], [-19.488, 6.827, 21.381], [-21.123, 7.777, 23.076], [-21.125, 9.68, 24.741], [-21.121, 9.669, 21.383], [-14.543, 2.073, 23.059], [-14.537, 3.975, 24.725], [-14.538, 3.973, 21.37], [-16.184, 4.918, 23.058], [-16.189, 6.82, 24.726], [-16.184, 6.822, 21.373], [-17.832, 7.773, 23.059], [-17.831, 9.681, 24.724], [-17.834, 9.697, 21.384], [-11.22, 2.072, 23.076], [-11.244, 3.979, 24.734], [-11.217, 3.976, 21.39], [-12.891, 4.926, 23.056], [-12.897, 6.826, 24.726], [-12.891, 6.843, 21.386], [-14.545, 7.788, 23.064], [-14.544, 9.682, 24.744], [-14.528, 9.694, 21.384], [-16.174, 10.636, 23.068], [-16.187, 12.548, 24.725], [-16.174, 12.553, 21.392], [-9.579, 4.931, 23.083], [-9.593, 6.828, 24.752], [-9.577, 6.828, 21.394], [-11.235, 7.775, 23.074], [-11.245, 9.679, 24.742], [-11.239, 9.694, 21.419], [-12.899, 10.647, 23.083], [-12.89, 12.545, 24.756], [-12.875, 12.544, 21.396], [-6.29, 4.912, 23.081], [-6.286, 6.818, 24.744], [-6.306, 6.815, 21.399], [-7.944, 7.782, 23.088], [-7.935, 9.678, 24.763], [-7.942, 9.678, 21.401], [-9.577, 10.627, 23.093], [-9.585, 12.539, 24.75], [-9.582, 12.536, 21.426], [-11.244, 13.495, 23.088], [-11.236, 15.4, 24.754], [-11.236, 15.392, 21.399], [-12.616, -6.175, 18.686], [-10.376, -3.862, 18.675], [-14.315, -0.519, 18.669], [-8.208, -1.467, 18.65], [-12.148, 1.852, 18.672], [-6.076, 0.968, 18.651], [-9.939, 4.254, 18.709], [0.016, 0.065, 18.668], [-3.912, 3.384, 18.677], [-7.664, 6.67, 18.72], [-1.683, 5.729, 18.695], [-5.45, 9.093, 18.68], [-15.672, -5.677, 17.829], [-13.463, -3.348, 17.821], [-17.311, 0.025, 17.829], [-11.276, -1.002, 17.87], [-15.13, 2.374, 17.825], [-9.114, 1.396, 17.875], [-12.921, 4.728, 17.798], [-3.014, 0.525, 17.876], [-6.917, 3.814, 17.831], [-10.68, 7.118, 17.82], [-4.679, 6.221, 17.808], [-5.179, -1.892, 17.872], [-13.745, -7.38, 15.937], [-11.546, -4.999, 15.937], [-15.394, -1.666, 15.937], [-9.346, -2.619, 15.937], [-13.195, 0.714, 15.937], [-7.147, -0.238, 15.937], [-10.996, 3.095, 15.937], [-4.398, 10.237, 15.937], [-4.948, 2.143, 15.937], [-8.797, 5.476, 15.937], [-2.749, 4.523, 15.937], [-6.598, 7.856, 15.937], [-1.924, 1.666, 15.1], [-14.57, -4.523, 15.1], [-3.574, 7.38, 15.1], [-12.37, -2.143, 15.1], [-16.219, 1.19, 15.1], [-10.171, 0.238, 15.1], [-14.02, 3.571, 15.1], [-4.124, -0.714, 15.1], [-7.972, 2.619, 15.1], [-11.821, 5.952, 15.1], [-5.773, 4.999, 15.1], [-6.323, -3.095, 15.1], [-14.844, -8.57, 13.177], [-12.645, -6.19, 13.177], [-16.494, -2.857, 13.177], [-10.446, -3.809, 13.177], [-14.295, -0.476, 13.177], [-8.247, -1.428, 13.177], [-12.096, 1.904, 13.177], [-5.498, 9.047, 13.177], [-6.048, 0.952, 13.177], [-9.896, 4.285, 13.177], [-3.849, 3.333, 13.177], [-7.697, 6.666, 13.177], [-3.024, 0.476, 12.394], [-15.669, -5.714, 12.394], [-4.673, 6.19, 12.394], [-13.47, -3.333, 12.394], [-17.318, 0.0, 12.394], [-11.271, -0.952, 12.394], [-15.119, 2.381, 12.394], [-5.223, -1.904, 12.394], [-9.072, 1.428, 12.394], [-12.92, 4.761, 12.394], [-6.872, 3.809, 12.394], [-10.721, 7.142, 12.394], [-4.398, 10.237, 10.445], [-13.745, -7.38, 10.445], [-2.749, 4.523, 10.445], [-11.546, -4.999, 10.445], [-15.394, -1.666, 10.445], [-9.346, -2.619, 10.445], [-13.195, 0.714, 10.445], [-6.598, 7.856, 10.445], [-7.147, -0.238, 10.445], [-10.996, 3.095, 10.445], [-4.948, 2.143, 10.445], [-8.797, 5.476, 10.445], [-4.124, -0.714, 9.681], [-1.924, 1.666, 9.681], [-5.773, 4.999, 9.681], [-14.57, -4.523, 9.681], [-3.574, 7.38, 9.681], [-12.37, -2.143, 9.681], [-16.219, 1.19, 9.681], [-6.323, -3.095, 9.681], [-10.171, 0.238, 9.681], [-14.02, 3.571, 9.681], [-7.972, 2.619, 9.681], [-11.821, 5.952, 9.681], [-5.498, 9.047, 7.69], [-14.844, -8.57, 7.69], [-3.849, 3.333, 7.69], [-12.645, -6.19, 7.69], [-16.494, -2.857, 7.69], [-10.446, -3.809, 7.69], [-14.295, -0.476, 7.69], [-7.697, 6.666, 7.69], [-8.247, -1.428, 7.69], [-12.096, 1.904, 7.69], [-6.048, 0.952, 7.69], [-9.896, 4.285, 7.69], [-5.223, -1.904, 6.974], [-3.024, 0.476, 6.974], [-6.872, 3.809, 6.974], [-15.669, -5.714, 6.974], [-4.673, 6.19, 6.974], [-13.47, -3.333, 6.974], [-17.318, 0.0, 6.974], [-7.422, -4.285, 6.974], [-11.271, -0.952, 6.974], [-15.119, 2.381, 6.974], [-9.072, 1.428, 6.974], [-12.92, 4.761, 6.974]]}}], "notes_on_the_results": {"notes": ["some of the sheet's atoms lie about a bond's length from the contact's, so mixed states may lie in its gap"]}, "run_times": ["starting structure from the learned potential PET-MAD, 2 runs (159 to 183 atoms): 47 to 77 s each on 16 vCPUs (Intel Xeon).", "r²SCAN+rVV10 relaxation in our DFT code, 2 runs (159 to 183 atoms): 931 to 1,164 s each on 60 vCPUs (AMD EPYC).", "r²SCAN+rVV10 single point in our DFT code, 2 runs (159 to 183 atoms): 303 to 307 s each on 60 vCPUs (AMD EPYC).", "r²SCAN+rVV10 single points on the whole and its two parts in our DFT code, 2 runs (159 to 183 atoms): 297 to 483 s each on 60 vCPUs (AMD EPYC).", "single point in r²SCAN+rVV10, in our DFT code (96 atoms): 90 s on 16 vCPUs (Intel Xeon).", "single point in r²SCAN+rVV10, in our DFT code (120 atoms): 78 s on 32 vCPUs (Intel Xeon)."]}